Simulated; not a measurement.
{"formula": "YH2", "space_group": "Fm-3m", "property": "orbital make-up of the electronic states", "method": {"name": "r²SCAN, with Löwdin's projections of the states", "program": "our DFT code", "known_error": "In our tests on 61 crystals, our DFT code and VASP agreed within 0.05 eV on a centre and 1 point on a share nine times in ten, but another choice of orbitals often changes a share by 10 to 60% of itself, and typically moves a centre by 0.1 eV, or by 0.3 for an early metal's d and 0.7 for a metal's p."}, "notes": ["Our DFT code projects the states on free atoms' orbitals, made orthogonal by Löwdin's method, and our own script averages over energy, so counts and shares are approximate.", "A shell's centre is the mean energy of the middle 80% of its filled states, over all its element's atoms, and its marks are the means around their 10% and 90% points. Its count includes its share of the bonds, so a formally empty shell has one too.", "Energies are from the Fermi level, and states are counted down to −12 eV, or −17 for Y 4d. A shell may have gaps between its marks, so its centre is a mean and needn't be a level. Weight in a distant band can pull a mark far out, and the centre too.", "Densities of states are of both spins, and are converged to about 5%, except beside narrow peaks and in dips. Those at the Fermi level are averaged over about 0.1 eV, so beside a steep edge they take in its tail.", "The rest of the states lies in shells that aren't named, such as most elements' outer s, or in no orbital, as between the atoms. Most metals' empty p shells aren't projected on, so their neighbours' counts and shares take in part of that weight.", "The d shell of Y is wide enough to take in part of the neighbours' states, so its weight in the filled states and at the Fermi level can be too high."], "structure": {"cell": {"a": 5.201}, "sites": [["Y", "4a", 0, 0, 0], ["H", "8c", 0.25, 0.25, 0.25]], "relaxed_in": "r²SCAN", "starting_structure": "a measured one from the Crystallography Open Database"}, "values": {"filled_shells": {"Y 4d": {"electrons_per_atom": 2.1, "centre_eV": -3.11, "lower_mark_eV": -5.8, "upper_mark_eV": -0.3}, "H 1s": {"electrons_per_atom": 1.2, "centre_eV": -5.06, "lower_mark_eV": -6.6, "upper_mark_eV": -4.0}}, "states_at_the_fermi_level_per_eV_per_atom": 0.22, "mean_states_per_eV_per_atom_in_ranges_from_the_fermi_level": {"−1.5 to 0 eV": 0.21, "−0.3 to 0 eV": 0.22, "0 to 0.3 eV": 0.21, "0 to 1.5 eV": 0.2}, "shares_at_the_fermi_level_percent": {"Y 4d": 92, "H 1s": 2, "the rest": 7}, "states_at_the_fermi_level_per_eV_per_atom_of_its_element": {"Y 4d": 0.59, "H 1s": 0.005}}, "ground_state": {"method": "r²SCAN", "program": "our DFT code", "energy_above_hull_meV_per_atom": 0, "magnetic_order": "none"}, "notes_on_the_results": {"notes": ["Within 1.5 eV of the Fermi level the density of states, per eV and atom and averaged over about 0.1 eV, is highest (0.44) at the upper end of that range. Within 1.5 eV of the Fermi level it is lowest (0.088) at the lower end of that range."]}, "run_times": {"this_property": ["Our DFT code, r²SCAN single point with density of states (3 atoms, 12×12×12 k-mesh, 22×22×22 k-mesh for the density of states): 2 s on 4 vCPUs (AMD EPYC)."]}}